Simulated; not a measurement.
{"formula": "BaSrNbWO6", "space_group": "F-43m", "property": "altermagnetism and spin splitting", "method": {"name": "r²SCAN+U (U = 3 eV on W)", "program": "dft", "known_error": "Its classing of a given order agreed with a second analysis for all 137 antiferromagnets in our tests, so it is as sure as the calculated order and structure."}, "notes": ["The values leave out spin–orbit coupling.", "The remaining notes are on the crystal's structure and ground state.", "The gap in r²SCAN+U may be too narrow, but a U on Mo or W can also open a gap in a crystal that is really a metal.", "The magnetic orders were compared without spin–orbit coupling, which is strong on W, and can change which is lowest.", "r²SCAN+U can choose the wrong magnetic order, or give one to a crystal that really has none."], "caution": "The crystal's structure or ground state is in some doubt; see the notes after the results.", "values": {"is_altermagnet": false, "largest_spin_moment_within_a_sphere_μB": 1.29}, "structure": {"cell": {"a": 8.157}, "sites": [["Ba", "4a", 0, 0, 0], ["Sr", "4b", 0.5, 0.5, 0.5], ["Nb", "4c", 0.25, 0.25, 0.25], ["W", "4d", 0.75, 0.75, 0.75], ["O", "24g", 0.0058, 0.25, 0.25]], "relaxed_in": "r²SCAN+U (U = 3 eV on W)", "starting_structure": "a calculated one from the Materials Project"}, "ground_state": {"method": "r²SCAN+U", "program": "dft", "energy_above_hull_meV_per_atom": 55, "magnetic_order": "antiferromagnetic"}, "notes_on_the_results": {"notes": ["In the calculated order, spins are opposed in 2/3 of the W–W pairs at 5.77 Å and in none at 8.16 Å. The real crystal's pattern can be another.", "It isn't an altermagnet, since a translation takes one spin's atoms to the other's, which makes the two spins' bands the same at every k-point. None of the orders that were searched is one.", "The remaining notes are on the crystal's structure and ground state.", "The lowest calculated mixture of competing phases rests on the fitted energy of W, with which that metal's compounds are usually off by 0.1 eV for each of its atoms, and seldom by over 0.3. Alloys and other metal-rich compounds of W are left out in r²SCAN+U, and one of them might lower the mixture."]}}